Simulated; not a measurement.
{"formula": "La3PSe2", "space_group": "P-3m1", "property": "orbital make-up of the electronic states", "method": {"name": "r²SCAN+rVV10, with Löwdin's projections of the states", "program": "our DFT code", "known_error": "In our tests on 61 crystals, our DFT code and VASP agreed within 0.05 eV on a centre and 1 point on a share nine times in ten, but another choice of orbitals often changes a share by 10 to 60% of itself, and typically moves a centre by 0.1 eV, or by 0.3 for an early metal's d and 0.7 for a metal's p."}, "notes": ["Our DFT code projects the states on free atoms' orbitals, made orthogonal by Löwdin's method, and our own script averages over energy, so counts and shares are approximate.", "A shell's centre is the mean energy of the middle 80% of its filled states, over all its element's atoms, and its marks are the means around their 10% and 90% points. Its count includes its share of the bonds, so a formally empty shell has one too.", "Energies are from the Fermi level, and states are counted down to −12 eV, or −17 for La 5d, P 3p and Se 4p. A shell may have gaps between its marks, so its centre is a mean and needn't be a level. Weight in a distant band can pull a mark far out, and the centre too.", "Densities of states are of both spins, and are converged to about 5%, except beside narrow peaks and in dips. Those at the Fermi level are averaged over about 0.1 eV, so beside a steep edge they take in its tail.", "The rest of the states lies in shells that aren't named, such as most elements' outer s, or in no orbital, as between the atoms. Most metals' empty p shells aren't projected on, so their neighbours' counts and shares take in part of that weight.", "The d shell of La is wide enough to take in part of the neighbours' states, so its weight in the filled states and at the Fermi level can be too high.", "The f shell of La is empty in the free atom, so its count is mixed in from other states, and its weight in the filled states and at the Fermi level depends much on the projection.", "These states are calculated without spin–orbit coupling, which would split Se 4p."], "structure": {"cell": {"a": 4.279, "c": 10.574}, "sites": [["La", "1a", 0, 0, 0], ["La", "2d", "1/3", "2/3", 0.3444], ["P", "1b", 0, 0, 0.5], ["Se", "2d", "1/3", "2/3", 0.8327]], "relaxed_in": "r²SCAN+rVV10", "starting_structure": "a calculated one from the Open Quantum Materials Database"}, "values": {"filled_shells": {"La 5d": {"electrons_per_atom": 2.0, "centre_eV": null, "lower_mark_eV": null, "upper_mark_eV": -0.4}, "La 4f": {"electrons_per_atom": 0.2, "centre_eV": -2.38, "lower_mark_eV": -4.6, "upper_mark_eV": -0.2}, "P 3p": {"electrons_per_atom": 3.8, "centre_eV": -2.64, "lower_mark_eV": -3.3, "upper_mark_eV": -2.4}, "Se 4p": {"electrons_per_atom": 4.5, "centre_eV": -4.36, "lower_mark_eV": -5.1, "upper_mark_eV": -3.5}}, "states_at_the_fermi_level_per_eV_per_atom": 0.44, "mean_states_per_eV_per_atom_in_ranges_from_the_fermi_level": {"−1.5 to 0 eV": 0.22, "−0.3 to 0 eV": 0.4, "0 to 0.3 eV": 0.56, "0 to 1.5 eV": 1.09}, "shares_at_the_fermi_level_percent": {"La 5d": 72, "La 4f": 15, "Se 4p": 4, "P 3p": 3, "the rest": 5}, "states_at_the_fermi_level_per_eV_per_atom_of_its_element": {"La 5d": 0.63, "La 4f": 0.14, "P 3p": 0.073, "Se 4p": 0.059}}, "ground_state": {"method": "r²SCAN+rVV10", "program": "our DFT code", "energy_above_hull_meV_per_atom": 15, "magnetic_order": "none"}, "notes_on_the_results": {"notes": ["Part of La 5d lies far down, among the s bands, which pull its lower mark down to −8.9 eV, and can pull its centre too, which comes out at −3.24 eV, so neither is given as a value.", "Within 1.5 eV of the Fermi level the density of states, per eV and atom and averaged over about 0.1 eV, is highest (4.03) at the upper end of that range. Unaveraged, it is under 0.002, as in a gap or a very light band, from about −2.23 to −1.48 eV.", "The remaining notes are on the crystal's structure and ground state.", "The crystal lies 15 meV per atom above another structure of this formula, one built by analogy with a form of La₃PTe₂, in space group C2/m."]}, "run_times": {"this_property": ["Our DFT code, r²SCAN+rVV10 single point with density of states (6 atoms, 400 k-points, 2,268-point k-mesh for the density of states): 17 s on 16 vCPUs (Intel Xeon)."]}}